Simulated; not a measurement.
{"formula": "MoMn4Ru", "space_group": "F-43m", "property": "magnetic moments under pressure", "method": {"name": "r²SCAN, from cells of slightly less and more volume with the shape and atoms relaxed, at 0 K", "program": "dft", "known_error": "In our tests of r²SCAN on three strongly magnetic metals, the net moment's fall with pressure was within 12% of the measured one in two of them, but three times too small in YFe₂, and in 29 crystals whose d ln m/d ln V was 1 or more, another meta-GGA found no magnetic order in half, and typically differed by a factor of two in the rest."}, "notes": ["r²SCAN can give V, Cr or Mn moments that are too large, or that the real metal lacks, and may then make it far too soft. In one test, on ten metals in which a third or more of the atoms were of those elements and had at least 1 μB, three bulk moduli were 24 to 43% below the measured ones, and the rest within 18%.", "The remaining notes are on the crystal's structure and ground state.", "r²SCAN can give a metal moments that are too large, or that the real one lacks, and can choose the wrong order."], "caution": "Some of these results are doubtful; see the notes after them.", "structure": {"cell": {"a": 6.825}, "sites": [["Mo", "4a", 0, 0, 0], ["Mn", "16e", 0.6245, 0.6245, 0.6245], ["Ru", "4c", 0.25, 0.25, 0.25]], "relaxed_in": "r²SCAN", "starting_structure": "a calculated one from the Alexandria database"}, "values": {"log_moment_slope_with_log_volume": 2.18, "hydrostatic_bulk_modulus_GPa": 105}, "ground_state": {"method": "r²SCAN", "program": "dft", "energy_above_hull_meV_per_atom": 235, "magnetic_order": "antiferromagnetic"}, "notes_on_the_results": {"notes": ["With 2% less and more volume (steps of 0.02 in ln V), and the shape and atoms relaxed, in the same magnetic order, the pressure changes by +2.11 and −2.08 GPa, which is a bulk modulus of 105 GPa.", "The integral of the spin density's size, which is 2.17 μB per atom, changes by −4.61% when squeezed and by +4.10% when stretched, so d ln m/d ln V is 2.18.", "Its elastic constants didn't settle whether the structure is mechanically stable, and these results are for it with its symmetry kept.", "The remaining notes are on the crystal's structure and ground state.", "In its magnetic order, a distortion strains the crystal by up to 0.8% and shifts atoms by up to 0.07 Å, which is averaged out in the structure that is given."]}, "run_times": {"this_property": ["r²SCAN relaxation in a fixed cell, 6 runs (12 atoms, 500 k-points, spin-polarised): from 28 s (1 step) to 67 s (5 steps) on 16 vCPUs (AMD EPYC), summing to 4.6 min."]}}